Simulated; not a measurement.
{"formula": "VOCl", "space_group": "Pmmn", "property": "relaxed structure and ground state", "method": {"name": "r²SCAN+D4", "program": "dft", "in_general": "The crystal is relaxed with density functional theory in a plane-wave PAW code, using r²SCAN+D4, with spin. That is r²SCAN, a meta-GGA functional, with the D4 correction for dispersion forces. DFT starts from a learned potential's guess (PET-MAD or PET-OMat) where that lies near the starting structure, and from the starting structure too where the guess goes far. A few collinear magnetic orders are tried wherever a moment survives, and the relaxation keeps the starting symmetry unless such an order lowers it. All this is at 0 K, for perfectly ordered crystals, without zero-point energy, spin–orbit coupling or a Hubbard U. D4 adds an attraction between pairs of atoms, whose strength goes by their elements, their numbers of neighbours and their estimated charges, and a term for triples. For many elements the pairs' strength can change abruptly with the number of neighbours, which put steps of up to 40 meV per atom in the energies of their measured crystals as we scaled the cells. Such steps turned up with Be, Na, Mg, K, Ca, Cr, Mn, Fe, Co, Ni, Rb, Sr, Tc, Ru, Pd, In, Sn, Cs, Ba, Eu, Re, Os, Tl and Pb, though seldom with some of them. Smaller ones, of up to about 7 meV per atom, also turned up with some of the other elements, most often Mo and W."}, "structure": {"origin_choice": 2, "cell": {"a": 3.296, "b": 3.748, "c": 7.993}, "sites": [["V", "2a", 0.25, 0.25, 0.115], ["O", "2b", 0.25, 0.75, 0.0464], ["Cl", "2b", 0.25, 0.75, 0.6728]], "relaxed_in": "r²SCAN+D4", "starting_structure": "a measured one from the Crystallography Open Database", "before_relaxation": {"space_group": "Pmmn", "origin_choice": 2, "cell": {"a": 3.3, "b": 3.78, "c": 7.91}, "sites": [["V", "2a", 0.25, 0.25, 0.1148], ["O", "2b", 0.25, 0.75, 0.0458], ["Cl", "2b", 0.25, 0.75, 0.6721]]}}, "values": {"volume_Å3_per_atom": 16.46, "density_g_per_cm3": 3.44, "formation_energy_eV_per_atom": -2.26, "band_gap_eV": 0.88, "least_direct_gap_eV": 0.94, "magnetic_order": "antiferromagnetic", "net_spin_moment_μB_per_formula_unit": 0.0, "largest_atomic_spin_moment_μB": 1.48}, "measured": ["Measured at an unlisted temperature: a = 3.300 Å, b = 3.780 Å and c = 7.910 Å (Haase and Brauer, Acta Crystallographica B 31, 2521, 1975; COD 2106692). The relaxed volume is 0.1% larger. In the measured cell, the relaxed fractional coordinates put every atom within 0.01 Å of its measured place."], "notes_on_the_results": {"notes": ["Relaxed VOCl: space group Pmmn, 6 atoms in the primitive cell, 16.46 Å³ per atom, 3.44 g/cm³", "Neighbours: V has 4 O (2 at 1.95 and 2 at 2.09 Å) and 2 Cl at 2.36 Å [VO₄Cl₂ octahedron, angles 80 to 104°]. O has 4 V (2 at 1.95 and 2 at 2.09 Å). Cl has 2 V at 2.36 Å (88° apart). The shortest V–V distance is 3.10 Å.", "The strongest bonds, judged by their lengths, form layers, and the shortest contact between those is Cl–Cl at 3.72 Å.", "DFT ends in this structure both from the starting structure and from a learned potential's guess.", "Formation energy: −2.260 eV per atom, from bcc V (space group Im-3m), O₂ molecules and Cl₂ molecules.", "Magnetism: antiferromagnetic, with no net moment. Spins are opposed in half of the V–V pairs at 3.10 Å and in all at 3.30 Å. The spins form alternating (110) layers, 2.5 Å apart. The pairs that O bridges at over 140° are V–O–V at 3.75 Å (147°), all opposed. The moments within atomic spheres, whose radii are about 0.4 of each atom's shortest bond and so grow with it, are V ±1.48 μB.", "This is the lowest state found from eight collinear starts. On the structure relaxed from parallel spins, rougher runs with fewer k-points give the states these energies in meV per V, by the share of V–V pairs that are opposed: this order (half at 3.11 Å, all at 3.32 Å, all at 3.74 Å, half at 6.63 Å and none at 6.65 Å), −14.7; half at 3.11 Å, none at 3.32 Å, all at 3.74 Å, half at 6.63 Å and none at 6.65 Å, −6.4; half at 3.11 Å, all at 3.32 Å, none at 3.74 Å, half at 6.63 Å and none at 6.65 Å, −0.6; parallel, 0. With each relaxed and with the full k-points, this state lies 18.4 meV per V below parallel spins. The list leaves out further states, from +0.1 up.", "This order strains the crystal by up to 0.4%, which is averaged out in the structure above.", "Band gap (r²SCAN+D4): 0.88 eV, indirect. The least direct gap is 0.94 eV. That is in the zone of the magnetic cell, which is twice as large as the crystal's primitive cell and folds its bands."]}, "run_times": {"this_calculation": ["r²SCAN+D4 single point, 13 runs: from 4 s (6 atoms, 120 k-points, light settings) to 34 s (6 atoms, 480 k-points, spin-polarised) on 4 vCPUs, summing to 2.4 min.", "r²SCAN+D4 relaxation, 5 runs (spin-polarised): from 5 s (6 atoms, 360 k-points, 2 steps) to 15 s (12 atoms, 96 k-points, 8 steps) on 16 vCPUs (AMD EPYC), summing to 43 s.", "r²SCAN+D4 relaxation, 2 runs (6 atoms, spin-polarised): 7 s (192 k-points, 2 steps) and 8 s (100 k-points, 4 steps) on 4 vCPUs (AMD EPYC).", "r²SCAN+D4 single point with band energies, 3 runs (12 atoms, 216 k-points, spin-polarised): from 6 s (bands at 25 k-points) to 15 s (bands at 55 k-points) on 16 vCPUs, summing to 35 s.", "Together these used 32 vCPU-minutes."]}}